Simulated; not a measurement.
{"formula": "Y2MgCoC", "space_group": "P4/mmm", "property": "plasma frequency and Fermi velocity", "method": {"name": "r²SCAN", "program": "The DFT code and BoltzTraP2 26.3.1", "known_error": "In our tests on 28 metals, its plasma frequencies missed the measured ones by 13% in the median and were mostly too high, most of all in the magnets Fe and FeSn, at 1.7 and 2.6 times the measured."}, "notes": ["BoltzTraP2 interpolated the bands from 686 irreducible k-points. The sums over the Fermi surface are at 300 K, without spin–orbit coupling. The plasma frequency is Drude's, unscreened. All electrons are taken to have one mean free path λ, which isn't calculated. Correlations that make electrons heavier are left out.", "These are the figures of the magnetic order that is given, and can change much with that order.", "The remaining notes are on the crystal's structure and ground state.", "r²SCAN puts the magnetic metals Cr, Fe and Co too low in energy beside many of their compounds, so one that has been made can seem unstable, most of all where that element is among its competing phases.", "r²SCAN can give a metal moments that are too large, or that the real one lacks, and can choose the wrong order."], "values": {"plasma_frequency_eV": 2.67, "rms_fermi_velocity_1e5_m_per_s": 3.13, "resistivity_times_mean_free_path_1e-16_ohm_m2": 23.3, "lowest_plasma_frequency_eV": 2.48, "highest_plasma_frequency_eV": 2.77, "resistivity_times_mean_free_path_along_best_axis_1e-16_ohm_m2": 21.7, "resistivity_times_mean_free_path_along_worst_axis_1e-16_ohm_m2": 27.4}, "structure": {"cell": {"a": 5.089, "c": 3.687}, "sites": [["Y", "2e", 0, 0.5, 0.5], ["Mg", "1a", 0, 0, 0], ["Co", "1c", 0.5, 0.5, 0], ["C", "1d", 0.5, 0.5, 0.5]], "relaxed_in": "r²SCAN", "starting_structure": "a calculated one from the Alexandria database"}, "ground_state": {"method": "r²SCAN", "program": "dft", "energy_above_hull_meV_per_atom": 65, "magnetic_order": "antiferromagnetic"}, "notes_on_the_results": {"notes": ["The plasma frequency is 2.77 eV in the ab plane and 2.48 along c, with a root mean square of 2.67. On their own k-mesh, these sums have 0.53 states per eV and atom at the Fermi level.", "The resistivity times λ is 21.7 × 10⁻¹⁶ Ω m² in the ab plane and 27.4 along c, with a harmonic mean of 23.3."]}, "run_times": {"this_property": ["r²SCAN single point with band energies, 7 runs (10 atoms, 490 k-points, spin-polarised): from 13 s (bands at 50 k-points) to 32 s (bands at 320 k-points) on 16 vCPUs (AMD EPYC), summing to 2.6 min.", "BoltzTraP2, band interpolation and Boltzmann transport, 4 runs (10 atoms, 12 bands): from 5 s (50 irreducible k-points) to 9 s (686 irreducible k-points) on 4 vCPUs (AMD EPYC), summing to 25 s.", "Together these used 44 vCPU-minutes."]}}